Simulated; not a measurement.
{"formula": "Y2ScIn3Te6", "space_group": "C2/m", "property": "Bader charges", "method": {"name": "r²SCAN+rVV10, with Bader's analysis of the density", "program": "our DFT code", "known_error": "In our tests on over 100 crystals, our DFT code's and VASP's mean charges of an element differed by 0.01 e in the median, and by about 0.3 e at most, in perchlorates, where our DFT code's match a calculation with all the electrons."}, "notes": ["A Bader charge is not an oxidation state: in a salt it's usually smaller, and in an alloy it also counts how the atoms share the space.", "Our own script averages the atoms' charges, and gives any maximum of the density on a bond between two like atoms of a non-metal or metalloid to those atoms.", "Electrons between the atoms, as in an electride, count as an atom's unless the density has a maximum there.", "The values leave out spin–orbit coupling."], "caution": "The crystal's structure or ground state is in some doubt; see the notes after the results.", "structure": {"cell": {"a": 7.487, "b": 12.955, "c": 8.353, "beta": 107.35}, "sites": [["Y", "4g", 0, 0.334, 0], ["Sc", "2a", 0, 0, 0], ["In", "2d", 0, 0.5, 0.5], ["In", "4h", 0, 0.1706, 0.5], ["Te", "4i", 0.2483, 0, 0.7786], ["Te", "8j", 0.233, 0.1609, 0.2167]], "relaxed_in": "r²SCAN+rVV10", "starting_structure": "a calculated one from the Alexandria database"}, "values": {"mean_charges_e": {"Y": 1.83, "Sc": 1.68, "In": 0.57, "Te": -1.17}, "mean_basin_volumes_Å3": {"Y": 16.6, "Sc": 12.3, "In": 29.0, "Te": 42.3}}, "ground_state": {"method": "r²SCAN+rVV10", "program": "our DFT code", "energy_above_hull_meV_per_atom": 24, "magnetic_order": "none"}, "notes_on_the_results": {"notes": ["The remaining notes are on the crystal's structure and ground state.", "The ground state's bands, in r²SCAN+rVV10, touch or overlap only slightly, and that functional can close a real gap."]}, "run_times": {"this_property": ["Our DFT code, r²SCAN+rVV10 single point with Bader charges (12 atoms, 240 k-points): 23 s on 16 vCPUs (AMD EPYC)."]}}